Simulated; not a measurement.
{"formula": "SrMg6Cu2", "space_group": "P4/mmm", "property": "Bader charges", "method": {"name": "r²SCAN, with Bader's analysis of the density", "program": "our DFT code", "known_error": "In our tests on over 100 crystals, our DFT code's and VASP's mean charges of an element differed by 0.01 e in the median, and by about 0.3 e at most, in perchlorates, where our DFT code's match a calculation with all the electrons."}, "notes": ["Sites are numbered by element in the order of the structure's list, and are given only where an element's atoms differ by 0.05 e or more.", "A Bader charge is not an oxidation state: in a salt it's usually smaller, and in an alloy it also counts how the atoms share the space.", "Our own script averages the atoms' charges, and gives any maximum of the density on a bond between two like atoms of a non-metal or metalloid to those atoms.", "Electrons between the atoms, as in an electride, count as an atom's unless the density has a maximum there."], "values": {"mean_charges_e": {"Sr": 1.34, "Mg": 0.5, "Cu": -2.17}, "charges_of_unlike_sites_e": {"Mg1": -0.67, "Mg2": -0.02, "Mg3": 0.92}, "mean_basin_volumes_Å3": {"Sr": 20.6, "Mg": 17.5, "Cu": 37.4}}, "structure": {"cell": {"a": 4.433, "c": 10.202}, "sites": [["Sr", "1a", 0, 0, 0], ["Mg", "1b", 0, 0, 0.5], ["Mg", "1d", 0.5, 0.5, 0.5], ["Mg", "4i", 0, 0.5, 0.277], ["Cu", "2h", 0.5, 0.5, 0.1203]], "relaxed_in": "r²SCAN", "starting_structure": "a calculated one from the Alexandria database"}, "ground_state": {"method": "r²SCAN", "program": "our DFT code", "energy_above_hull_meV_per_atom": 72, "magnetic_order": "none"}, "run_times": {"this_property": ["Our DFT code, r²SCAN single point with Bader charges (9 atoms, 432 k-points): 27 s on 4 vCPUs (AMD EPYC)."]}}